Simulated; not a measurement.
{"material": "amorphous Si₅₈B₂₁Ca₂₁ oxynitride with 29% N", "nominal_atomic_percent": {"B": 8.5, "Ca": 8.5, "N": 17.27, "O": 42.27, "Si": 23.47}, "how_its_cells_were_made": "The learned potential PET-MAD-S 1.6 cooled 6 melts of about 100 atoms (starting temperature 3900 to 4300 K) at 110 to 120 K/ps, with its pressure corrected to DFT's, to 45% of their starting temperature, and then to 300 K in a few ps. VASP, in r²SCAN+rVV10 without spin, then relaxed each glass's atoms and volume at 0 K. Springs kept the hot anions from pairing. So fast a quench leaves more disorder than a real glass has, and the composition may really crystallise or unmix.", "caution": "Some of these results are doubtful; see the notes after them.", "cell": "Number 4 of 6. One cell's values scatter about the glass's.", "atoms_in_the_cell": {"B": 8, "Ca": 9, "N": 18, "O": 44, "Si": 25}, "structure": {"method": "A learned potential's quench, last relaxed in r²SCAN+rVV10 by our DFT code.", "cubic_cell_side_angstrom": 10.954, "positions_angstrom": {"B": [[10.03, 5.82, 5.38], [4.95, 10.59, 0.84], [6.53, 10.58, 8.06], [9.3, 2.14, 10.85], [6.91, 9.2, 1.39], [3.05, 6.98, 3.03], [10.23, 0.22, 7.89], [7.44, 8.57, 8.98]], "Ca": [[10.2, 5.26, 2.6], [1.9, 4.07, 4.29], [4.83, 1.65, 3.11], [3.26, 8.91, 8.68], [8.09, 2.6, 8.03], [8.74, 8.6, 3.57], [1.02, 7.98, 5.12], [2.25, 0.99, 8.0], [5.66, 7.03, 0.87]], "N": [[8.15, 4.94, 0.61], [1.84, 7.26, 2.74], [8.11, 1.4, 10.43], [10.59, 4.58, 4.94], [0.95, 2.15, 5.58], [3.8, 2.62, 8.02], [9.1, 2.14, 5.14], [4.52, 7.26, 6.54], [8.72, 7.96, 8.64], [4.32, 6.67, 3.48], [6.27, 9.49, 7.02], [4.95, 0.03, 4.82], [9.73, 3.21, 9.93], [2.94, 5.47, 8.24], [7.1, 6.46, 6.83], [6.26, 0.99, 7.81], [5.52, 9.36, 1.15], [7.23, 9.99, 9.25]], "O": [[7.9, 4.35, 5.51], [0.71, 3.57, 2.19], [9.93, 1.84, 1.03], [10.49, 10.78, 5.17], [3.15, 10.34, 6.87], [9.83, 6.81, 4.46], [6.5, 2.48, 4.16], [8.35, 5.15, 8.74], [6.05, 2.91, 9.61], [10.79, 7.45, 1.13], [9.09, 0.56, 7.21], [1.5, 1.32, 0.77], [10.91, 1.18, 8.61], [3.49, 4.34, 10.3], [6.52, 2.77, 1.29], [6.17, 3.71, 7.26], [6.12, 5.1, 2.4], [5.57, 0.68, 0.13], [3.7, 0.06, 1.35], [1.51, 9.55, 1.1], [10.33, 5.76, 10.15], [7.86, 10.21, 1.11], [1.46, 3.23, 8.93], [1.96, 7.77, 7.24], [9.67, 10.02, 10.2], [0.32, 1.11, 3.07], [9.84, 6.2, 6.75], [10.21, 3.35, 7.35], [7.41, 8.03, 1.88], [10.9, 9.03, 3.24], [7.81, 10.52, 4.98], [8.37, 3.82, 2.98], [3.36, 8.79, 4.71], [2.19, 0.03, 4.48], [6.29, 7.79, 8.9], [6.07, 8.51, 4.66], [2.57, 10.66, 9.9], [3.93, 3.83, 3.31], [5.48, 5.1, 5.08], [4.1, 7.14, 10.19], [2.4, 5.91, 5.47], [0.4, 8.09, 9.57], [10.7, 9.89, 7.86], [1.81, 6.25, 10.79]], "Si": [[0.77, 0.81, 4.58], [0.37, 6.89, 10.65], [10.51, 3.1, 5.72], [0.44, 2.05, 1.77], [6.58, 4.92, 6.24], [7.3, 4.14, 1.76], [3.01, 3.84, 8.78], [8.58, 6.44, 7.73], [10.1, 8.94, 9.06], [10.88, 2.85, 8.74], [4.95, 5.01, 3.57], [3.47, 10.37, 5.3], [9.05, 0.5, 5.54], [3.15, 5.92, 9.92], [6.01, 7.74, 7.26], [6.51, 1.95, 10.82], [0.81, 8.45, 2.06], [9.05, 4.8, 10.2], [5.42, 2.41, 8.1], [2.29, 10.86, 0.51], [7.9, 3.12, 4.42], [8.18, 10.64, 10.53], [2.89, 6.51, 6.88], [6.21, 10.07, 5.39], [4.61, 7.75, 4.86]]}}, "density": {"method": "The volume that VASP's r²SCAN+rVV10 gave after the learned potential's quench.", "known_error": "It was 4% from the measured density (root mean square) in 45 oxide glasses and dense films.", "g_per_cm3": 2.66}, "thermal_conductivity": {"method": "Calculated by the harmonic theory of Allen and Feldman, in r²SCAN+rVV10 without spin, by our plane-wave PAW DFT code. That relaxed the cell's atoms again at its volume, to 0.003 eV/Å, and found its force constants by perturbation theory, at 500 eV and Γ. They were interpolated to 4×4×4 wavevectors, with the long-ranged forces of the Born charges. A mode's diffusivity sums its couplings to the others by the heat flux, and we gave that sum's delta function a Gaussian's standard deviation of 1.5 meV, which is four spacings of the lower half of the modes. The modes have Bose–Einstein statistics, and the structure is frozen at every temperature. Anharmonicity, the long free paths of sound waves, any electrons' heat and a film's interfaces are left out.", "known_error": "It usually reads low, and it failed its check on films. For about 55 bulk oxide glasses at room temperature, it gave a median 0.8 of the measured value, and 0.65 to 1.1 for eight in ten. About a quarter of those were measured as diffusivities, which we multiplied by our own heat capacities. For 19 oxide and nitride films the median was 0.8 too, but that range was 0.5 to 1.6, and it predicted the changes between one laboratory's films no better than assuming none. In–Zn and In–Ga–Zn oxides read 0.45 to 0.75, and no oxide of Hf or Zr could be checked. Other temperatures are nearly unchecked, and the cold values can be much lower still, as Si₃N₄'s was at 100 K.", "cautions": ["Some of these results are doubtful; see the notes after them."], "at_300_k_w_per_m_k": 0.945, "along_x_y_and_z_at_300_k_w_per_m_k": [0.973, 1.01, 0.851], "by_temperature_w_per_m_k": {"100 K": 0.462, "150 K": 0.65, "200 K": 0.781, "250 K": 0.875, "300 K": 0.945, "400 K": 1.04, "500 K": 1.1, "600 K": 1.13}, "notes_on_the_results": {"cautions": ["In this cell, some interpolated modes away from Γ are imaginary, and are left out."]}}, "dielectric_response": {"method": "Perturbation theory in r²SCAN+rVV10 by our DFT code, on a shifted 2×2×2 mesh, with the ions' part from the harmonic modes at Γ. One soft mode can dominate that part in a cell.", "known_error": "These weren't themselves checked against measurements. In 356 oxide cells both constants were a median 2% above those of a method in VASP, whose static constant erred by about 25% against measured oxides. That one was 1.6 to 1.8 times too high for five of nine films with much La or Zr, and only 0.4 to 0.6 of the four highest measured constants, those of Nb₂O₅, SrTa₂O₆, LaLuO₃ and a bismuth borate.", "electronic_dielectric_constant": 2.88, "static_dielectric_constant": 8.18, "mean_born_charges_e": {"B": 2.02, "Ca": 2.39, "N": -2.11, "O": -1.82, "Si": 3.21}}, "notes_on_the_results": {"caution": ["In this cell, as last relaxed in r²SCAN+rVV10 by our DFT code, boron has only two neighbours within 2 Å at 1 of 8 sites. The learned potential's fast quench often leaves such atoms, which a real glass needn't have. In r²SCAN+rVV10, cells with them typically have a harmonic mode at 1,800 to 2,100 cm⁻¹, which cells without them lack."]}, "run_times": ["r²SCAN+rVV10 relaxation, perturbation theory with a field and Allen–Feldman sums in our DFT code (104 atoms): 458 s on 16 vCPUs (AMD EPYC)."]}